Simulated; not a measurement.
{"formula": "Nb3C2", "space_group": "P-3m1", "property": "electric field gradients and quadrupole couplings", "method": {"name": "r²SCAN", "program": "dft", "known_error": "In our tests on 74 crystals, 83 quadrupole couplings of various elements lay typically 10% from the measured ones, and within 25% four times in five, though small ones can be far off."}, "notes": ["The gradients are for atoms at rest. Vzz is the tensor's principal value of largest size. A coupling is the size of eQVzz/h, for the isotope's tabulated quadrupole moment Q (Stone, IAEA, INDC(NDS)-0833, 2021). A site's number counts its element's sites in the structure's order."], "caution": "The crystal's structure or ground state is in some doubt; see the notes after the results.", "values": {"sites": {"Nb1": {"Vzz_1e21_V_per_m2": -0.58, "asymmetry": 0.0, "Vzz_axis": "along c", "isotope": "93Nb", "quadrupole_coupling_size_MHz": 4.48, "highest_NQR_line_MHz": 0.746}, "Nb2": {"Vzz_1e21_V_per_m2": -1.78, "asymmetry": 0.0, "Vzz_axis": "along c", "isotope": "93Nb", "quadrupole_coupling_size_MHz": 13.8, "highest_NQR_line_MHz": 2.29}, "Nb3": {"Vzz_1e21_V_per_m2": -3.64, "asymmetry": 0.0, "Vzz_axis": "along c", "isotope": "93Nb", "quadrupole_coupling_size_MHz": 28.2, "highest_NQR_line_MHz": 4.69}, "Nb4": {"Vzz_1e21_V_per_m2": -2.81, "asymmetry": 0.0, "Vzz_axis": "along c", "isotope": "93Nb", "quadrupole_coupling_size_MHz": 21.7, "highest_NQR_line_MHz": 3.62}, "Nb5": {"Vzz_1e21_V_per_m2": -1.62, "asymmetry": 0.0, "Vzz_axis": "along c", "isotope": "93Nb", "quadrupole_coupling_size_MHz": 12.6, "highest_NQR_line_MHz": 2.09}, "Nb6": {"Vzz_1e21_V_per_m2": -1.64, "asymmetry": 0.0, "Vzz_axis": "along c", "isotope": "93Nb", "quadrupole_coupling_size_MHz": 12.7, "highest_NQR_line_MHz": 2.11}, "C1": {"Vzz_1e21_V_per_m2": 0.11, "asymmetry": 0.0}, "C2": {"Vzz_1e21_V_per_m2": -0.43, "asymmetry": 0.0}, "C3": {"Vzz_1e21_V_per_m2": 0.09, "asymmetry": 0.0}, "C4": {"Vzz_1e21_V_per_m2": 0.14, "asymmetry": 0.0}}}, "structure": {"cell": {"a": 3.147, "c": 30.295}, "sites": [["Nb", "2c", 0, 0, 0.1228], ["Nb", "2c", 0, 0, 0.2883], ["Nb", "2d", "1/3", "2/3", 0.042], ["Nb", "2d", "1/3", "2/3", 0.2059], ["Nb", "2d", "1/3", "2/3", 0.4584], ["Nb", "2d", "1/3", "2/3", 0.6239], ["C", "2c", 0, 0, 0.4193], ["C", "2d", "1/3", "2/3", 0.3322], ["C", "2d", "1/3", "2/3", 0.7549], ["C", "2d", "1/3", "2/3", 0.9169]], "relaxed_in": "r²SCAN", "starting_structure": "a guess, made by putting other elements into another crystal's structure, and relaxing or resizing it with learned potentials"}, "ground_state": {"method": "r²SCAN", "program": "dft", "energy_above_hull_meV_per_atom": 37, "magnetic_order": "none"}, "notes_on_the_results": {"notes": ["By Löwdin's projections, Nb2's d orbitals hold 3.94 electrons, and dxy + dx²−y² − (dxz + dyz)/2 − dz² is −0.03, with z along the axis of Vzz; Nb3's d orbitals hold 4.10 electrons, and dxy + dx²−y² − (dxz + dyz)/2 − dz² is −0.09, with z along the axis of Vzz; Nb4's d orbitals hold 4.08 electrons, and dxy + dx²−y² − (dxz + dyz)/2 − dz² is −0.10, with z along the axis of Vzz. These counts move charge from anions to cations, so they compare only between sites with like neighbours, and to about 0.03 electron. A positive imbalance makes Vzz more positive, but uneven p orbitals, which aren't counted, often outweigh it.", "At C1, C2, C3 and C4, a coarser mesh of k-points may change the gradient by up to a quarter, or by 0.04 × 10²¹ V/m² where it is small.", "The remaining notes are on the crystal's structure and ground state.", "Another structure of this formula, one from Alexandria in space group Fddd, lies 16 meV per atom below the crystal."]}, "run_times": {"this_property": ["r²SCAN single point with electric field gradients, 2 runs (20 atoms): 11 s (900 k-points) and 11 s (441 k-points) on 16 vCPUs.", "r²SCAN single point (20 atoms, 441 k-points): 20 s on 16 vCPUs (Intel Xeon).", "Together these used 11 vCPU-minutes."]}}